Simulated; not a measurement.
{"formula": "TlAcSe2", "space_group": "R-3m", "property": "band gap", "method": {"name": "HSE06, without phonons or spin–orbit coupling, but for the values that name the coupling", "program": "dft", "known_error": "In our tests on 56 compounds of Tl, Pb or Bi, HSE06 without spin–orbit coupling missed the measured gap by 0.5 eV on average, and was usually too wide."}, "notes": ["The change that spin–orbit coupling makes to the gap is from HSE06 made self-consistent with it.", "In our tests on 16 gaps under 4 eV, HSE06 with the coupling was 0.2 eV narrower than measured on average, and it can be 1 eV narrower in an ionic crystal.", "Coordinates of k are in the reciprocal axes of the conventional cell."], "structure": {"cell": {"a": 4.541, "c": 22.724}, "sites": [["Tl", "3a", 0, 0, 0], ["Ac", "3b", 0, 0, 0.5], ["Se", "6c", 0, 0, 0.2406]], "relaxed_in": "r²SCAN+rVV10", "starting_structure": "a calculated one from the Alexandria database"}, "values": {"band_gap_eV": 2.41, "gap_type": "direct", "valence_top_at": "zone-boundary point k = (0, 0, 1.5)", "conduction_bottom_at": "zone-boundary point k = (0, 0, 1.5)", "least_direct_gap_eV": 2.41, "band_gap_with_spin_orbit_eV": 2.24, "least_direct_gap_with_spin_orbit_eV": 2.24}, "ground_state": {"method": "r²SCAN+rVV10", "program": "dft", "energy_above_hull_meV_per_atom": 30, "band_gap_eV": 2.12, "band_gap_with_spin_orbit_eV": 2.02, "magnetic_order": "none"}, "run_times": {"this_property": ["HSE06 single point with band energies (4 atoms, 64 k-points, bands at 2 k-points): 18 s on 16 vCPUs (Intel Xeon).", "HSE06 single point (4 atoms, 32 k-points): 10 s on 16 vCPUs (Intel Xeon).", "HSE06+SOC single point (4 atoms, 32 k-points): 83 s on 16 vCPUs (Intel Xeon).", "Together these used 30 vCPU-minutes."]}}